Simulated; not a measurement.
{"formula": "Li3Hg2Tl", "space_group": "P4/mmm", "property": "optical response and colour of a metal", "method": {"name": "r²SCAN", "program": "dft", "known_error": "In our tests on 21 metals, its reflectance near 633 nm missed the measured one by 4 percentage points in the median, but by 19 to 28 in copper, TiN and AuAl₂, and in an earlier test by 38 in VN."}, "notes": ["The spectrum is that of independent particles, without local fields or spin–orbit coupling. The free electrons' damping isn't calculated, but taken as 0.1 eV. The transitions between bands are smeared by 0.1 eV, and their lifetimes, which would smooth peaks and dips, are left out.", "A reflectance is a flat surface's at normal incidence, and the colour is that of its mirror reflection in daylight. They and ε are means over polarisations. The film is free-standing and has that mean ε, and the sunlight is AM1.5G. The sphere is far smaller than the wavelength, and a value for a range is a mean over photon energy. The dip is the lowest clear local minimum from 390 to 750 nm, and its place is only rough.", "The lowest plasmon is taken as the first energy at which ε₁ rises through zero with an ε₂ under 2, or under 5 if that zero is sharp. The strongest peak of energy loss can lie far higher. Over 8 eV ε₁ often grazes zero, so the plasmon can be many eV wide, and another zero could have counted. Its energy hasn't been tested against measurement."], "values": {"unscreened_plasma_energy_of_free_electrons_eV": 7.86, "least_unscreened_plasma_energy_over_polarisations_eV": 7.03, "polarisation_of_plasmon_and_onset": "across c", "lowest_plasmon_eV": 9.79, "interband_onset_eV": null, "reflectance_percent": {"450 nm": 80, "550 nm": 73, "633 nm": 80, "650 nm": 81}, "permittivity_at_633_nm": {"ε1": -18, "ε2": 10}, "dip_in_reflectance": {"wavelength_nm": 550, "reflectance_percent": 73}, "interband_ε2": {"0.5 eV": 54, "0.75 eV": 30, "1 eV": 37, "1.25 eV": 28, "1.5 eV": 13, "2 eV": 9.6, "3 eV": 4.3, "5 eV": 2.0}, "plasmonic_quality_−ε1/ε2_at_633_nm": 1.7, "colour_CIELAB": {"L*": 89, "a*": 4, "b*": -3, "C*": 5}, "sunlight_absorbed_by_an_opaque_piece_percent": 16, "daylight_through_a_10_nm_film_percent": 28, "width_of_hyperbolic_range_eV": 0.0, "absorption_of_a_small_sphere_in_water_um2_per_um3": {"400 to 700 nm": 12, "700 to 1350 nm": 1.7}, "mean_interband_ε2_from_800_to_2500_nm": 31}, "structure": {"cell": {"a": 3.338, "c": 10.099}, "sites": [["Li", "1a", 0, 0, 0], ["Li", "2g", 0, 0, 0.3186], ["Hg", "2h", 0.5, 0.5, 0.161], ["Tl", "1d", 0.5, 0.5, 0.5]], "relaxed_in": "r²SCAN", "starting_structure": "a calculated one from the Open Quantum Materials Database"}, "ground_state": {"method": "r²SCAN", "program": "dft", "energy_above_hull_meV_per_atom": 0, "magnetic_order": "none"}, "notes_on_the_results": {"notes": ["The free electrons' plasma energy is 7.86 eV (8.2 across c and 7.0 along c). The plasmon is given for light polarised across c, where the crystal conducts best. With the transitions between bands, the lowest plasmon lies at 9.79 eV, where that polarisation's ε₁ rises through zero and ε₂, with the free electrons' part, is 0.91.", "Up to 8 eV, the mean ε₂ of the transitions between bands has a local peak of 2.5 at 6.0 eV. For light polarised across c, the ε₂ of the transitions between bands is already over 1 at 0.3 eV, the lowest energy that is looked at, so no onset is given. A clear window, in which it stays under 1 just above the plasmon, is looked for only where the plasmon lies under 5 eV.", "At 633 nm, depending on the polarisation, it reflects 79% across c and 82% along c, a contrast of 3 points.", "Between 0.5 and 5 eV, a small sphere of it in water absorbs with its most prominent peak at 4.40 eV, where its cross-section for each volume is 321 μm² per μm³ and ε is −3.4 + 1.3i. The sphere's plasmon needs ε₁ near −3.5 and a small ε₂."]}, "run_times": {"this_property": ["r²SCAN single point with independent-particle optics (6 atoms, 486 k-points, 67 bands, k·p interpolation between the k-points): 21 s on 4 vCPUs (AMD EPYC)."]}}